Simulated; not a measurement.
{"formula": "ZnScF5", "space_group": "C2/c", "property": "Seebeck coefficient against doping and temperature", "of": {"carriers": "holes"}, "method": {"name": "Boltzmann equation at a constant relaxation time, on HSE06's bands with spin–orbit coupling, as our own script fitted them to its levels and r²SCAN's", "program": "The DFT code and BoltzTraP2 26.3.1", "known_error": "In our only tests with gaps over 1 eV in r²SCAN, on three oxides and TiCoSb, whose gaps reach 2.2 eV, it fell short of all 14 measured coefficients, typically by a third."}, "notes": ["BoltzTraP2 interpolated the bands from 126 k-points that symmetry leaves distinct, and misses further points near the edges by about 2 meV.", "Each mass is that of one parabolic band with as many holes and the same conductivity or Seebeck coefficient.", "The values without an axis are for grains of all orientations side by side. In so low a symmetry the axes are the conductivity's principal ones, which are found anew at each doping and temperature.", "While one sign of carrier conducts, the coefficient depends on how the relaxation time changes with energy, and not on its length. The second set of values has scattering in proportion to the density of states, which in doped crystals missed measurements by more, nearly always falling short, and sometimes had the wrong sign.", "Doping only moves the Fermi level in the static crystal's bands, which is crude at 10²¹ per cm³. Phonon drag and polarons are left out, and whether the crystal can be so doped or so heated isn't calculated.", "The remaining notes are on the crystal's structure and ground state.", "The gap of a halide in r²SCAN is typically 25 to 35% too narrow, by our tests."], "caution": "Some of these results are doubtful; see the notes after them.", "structure": {"cell": {"a": 8.631, "b": 6.318, "c": 7.727, "beta": 117.02}, "sites": [["Zn", "4e", 0, 0.5181, 0.25], ["Sc", "4a", 0, 0, 0], ["F", "4e", 0, 0.8875, 0.25], ["F", "8f", 0.0319, 0.3033, 0.4527], ["F", "8f", 0.2448, 0.445, 0.8562]], "relaxed_in": "r²SCAN", "starting_structure": "a calculated one from the Alexandria database"}, "values": {"net_doping_per_cm3": [1e+18, 1e+19, 1e+20, 1e+21], "seebeck_coefficient_microvolt_per_K": {"300 K": [642, 445, 254, 106], "600 K": [745, 547, 350, 163], "900 K": [791, 593, 395, 199]}, "seebeck_coefficient_with_scattering_by_density_of_states_microvolt_per_K": {"300 K": [567, 369, 180, 21], "600 K": [669, 470, 274, 87], "900 K": [728, 529, 332, 137]}, "seebeck_coefficient_by_axis_microvolt_per_K": {"best conducting": {"300 K": [643, 445, 254, 104], "600 K": [743, 544, 348, 160], "900 K": [788, 590, 392, 196]}, "second": {"300 K": [638, 440, 250, 110], "600 K": [747, 549, 352, 167], "900 K": [794, 596, 398, 202]}, "third": {"300 K": [649, 451, 261, 114], "600 K": [755, 556, 360, 173], "900 K": [802, 604, 406, 211]}}, "conductivity_over_relaxation_time_1e18_per_ohm_m_s": {"300 K": [0.011, 0.11, 1.1, 8.3], "600 K": [0.0065, 0.065, 0.64, 5.3], "900 K": [0.0041, 0.041, 0.4, 3.5]}, "conductivity_over_relaxation_time_by_axis_1e18_per_ohm_m_s": {"best conducting": {"300 K": [0.022, 0.22, 2.1, 16], "600 K": [0.013, 0.13, 1.3, 10], "900 K": [0.0079, 0.079, 0.78, 6.8]}, "second": {"300 K": [0.0079, 0.079, 0.75, 5.7], "600 K": [0.0047, 0.046, 0.45, 3.8], "900 K": [0.0029, 0.029, 0.29, 2.6]}, "third": {"300 K": [0.0032, 0.032, 0.31, 2.6], "600 K": [0.002, 0.02, 0.2, 1.7], "900 K": [0.0013, 0.013, 0.13, 1.2]}}, "fermi_level_below_the_valence_band_top_eV": {"300 K": [-0.13, -0.07, 0.0, 0.09], "600 K": [-0.33, -0.21, -0.09, 0.04], "900 K": [-0.57, -0.39, -0.21, -0.02]}, "conductivity_mass_in_electron_masses": {"300 K": [2.6, 2.6, 2.7, 3.4], "600 K": [4.3, 4.3, 4.4, 5.4], "900 K": [6.9, 6.9, 7.0, 8.0]}, "seebeck_mass_in_electron_masses": {"300 K": [3.2, 3.2, 3.3, 3.9], "600 K": [3.5, 3.5, 3.5, 3.4], "900 K": [3.3, 3.3, 3.3, 3.2]}, "highest_power_factor_over_relaxation_time_1e10_W_per_m_K2_s": {"300 K": 9.7, "600 K": 14, "900 K": 14}, "doping_at_that_power_factor_per_cm3": {"300 K": 6e+20, "600 K": 8e+20, "900 K": 1e+21}, "seebeck_coefficient_at_that_power_factor_microvolt_per_K": {"300 K": 130, "600 K": 184, "900 K": 199}, "gap_of_these_bands_eV": 7.99}, "ground_state": {"method": "r²SCAN", "program": "dft", "energy_above_hull_meV_per_atom": 63, "magnetic_order": "none"}, "notes_on_the_results": {"notes": ["The bands are r²SCAN's, corrected by a fit to HSE06's own levels at 41 k-points. Near the edges the fit misses a point that is left out of it by about 6 meV, on average.", "The bands have a gap of 7.99 eV, against a gap of 6.18 eV in r²SCAN with spin–orbit coupling.", "Within 0.3 eV of their top, the valence bands have maxima at Γ (one valley), at the zone-boundary point k = (0.5, 0.5, 0) (2 valleys, 0.11 eV lower), at the zone-boundary point k = (1, 0, 0) (one valley, 0.11 eV lower), at a point near k = (0.62, 0, −0.63) (2 valleys, 0.24 eV lower) and further off at other points. Here k is in the reciprocal axes of the conventional cell. Valleys with a barrier of under 15 meV between them count as one.", "The highest power factor is sought among the dopings of 10¹⁷ to 10²¹ per cm³ that give the coefficient the carriers' own sign, and leave the Fermi level within 0.5 eV of the gap. At 900 K it is still rising at one of those limits.", "The remaining notes are on the crystal's structure and ground state.", "The crystal's relaxation moved far from the starting structure."]}, "run_times": {"this_property": ["r²SCAN+SOC single point with band energies, 5 runs (14 atoms, 60 k-points): from 6 s (bands at 5 k-points) to 35 s (bands at 68 k-points) on 16 vCPUs, summing to 90 s.", "Gaussian-process model of a hybrid's correction to the bands, 3 runs: 1 to 2 s each on 4 vCPUs (AMD EPYC), summing to 4 s.", "HSE06+SOC single point with band energies, 2 runs (14 atoms, 18 k-points, light settings): 39 s (bands at 18 k-points) and 97 s (bands at 15 k-points) on 16 vCPUs.", "BoltzTraP2, band interpolation and Boltzmann transport (14 atoms, 21 bands, 126 irreducible k-points): 11 s on 4 vCPUs (AMD EPYC).", "BoltzTraP2, band interpolation and search for valleys (14 atoms, 21 bands, 126 irreducible k-points): 3 s on 4 vCPUs (AMD EPYC).", "Together these used 61 vCPU-minutes."]}}